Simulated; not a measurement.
{"formula": "C12S2Cl10", "space_group": "C2/c", "property": "spin–orbit splittings at the band edges", "method": {"name": "r²SCAN with spin–orbit coupling", "program": "dft", "known_error": "In our tests on 11 semiconductors with no atom heavier than tellurium, r²SCAN's split-off energies were typically 5% under the measured ones (in Carrier and Wei, arXiv:cond-mat/0403409), while its gaps are usually too narrow, and its spin splittings have had only one test against measurement (Sakano et al., arXiv:1205.3005)."}, "notes": ["The bands, and so the gap, were made self-consistent with spin–orbit coupling, with no atom moved.", "The crystal has an inversion, which with time reversal keeps every level twofold, so no band's spins are split.", "Coordinates of k are in the reciprocal axes of the conventional cell.", "The remaining notes are on the crystal's structure and ground state.", "In a crystal of molecules, the gap in r²SCAN+rVV10 was typically 35 to 45% narrower than by G₀W₀ in our tests."], "values": {"r²SCAN_gap_without_the_coupling_eV": 2.71, "r²SCAN_gap_with_the_coupling_eV": 2.71, "valence_top_at": "near k = (0, 0.5, 0)", "conduction_bottom_at": "zone-boundary point k = (1, 0, 0)", "valence_spin_splitting_meV": 0, "valence_spin_splitting_coefficient_α_eV_Å": 0, "conduction_spin_splitting_meV": 0, "conduction_spin_splitting_coefficient_α_eV_Å": 0}, "structure": {"cell": {"a": 15.091, "b": 8.615, "c": 14.062, "beta": 110.72}, "sites": [["C", "8f", 0.0785, 0.1698, 0.3738], ["C", "8f", 0.1052, 0.3212, 0.3588], ["C", "8f", 0.1411, 0.0455, 0.3856], ["C", "8f", 0.1979, 0.3474, 0.3617], ["C", "8f", 0.2328, 0.0734, 0.3867], ["C", "8f", 0.2385, 0.2755, 0.6253], ["S", "8f", 0.021, 0.4737, 0.3284], ["Cl", "8f", 0.0322, 0.1328, 0.1231], ["Cl", "8f", 0.1053, 0.1408, 0.8933], ["Cl", "8f", 0.1265, 0.2416, 0.6243], ["Cl", "8f", 0.1888, 0.4235, 0.0948], ["Cl", "8f", 0.2344, 0.4675, 0.8503]], "relaxed_in": "r²SCAN+rVV10", "starting_structure": "a measured one from the Crystallography Open Database"}, "ground_state": {"method": "r²SCAN+rVV10", "program": "dft", "energy_above_hull_meV_per_atom": 123, "magnetic_order": "none"}, "notes_on_the_results": {"notes": ["Without the coupling, neither edge is a threefold level that lies clear of the other bands, so no split-off energy is given.", "The remaining notes are on the crystal's structure and ground state.", "Its volume ends 5% smaller than in the measured structure from which it began. The calculation leaves out thermal and zero-point expansion."]}, "run_times": {"this_property": ["r²SCAN single point, 2 runs (48 atoms): 11 s (64 k-points) and 13 s (15 k-points) on 16 vCPUs.", "r²SCAN single point with band energies, 3 runs (48 atoms, 15 k-points): from 15 s (bands at 50 k-points) to 45 s (bands at 29 k-points) on 16 vCPUs, summing to 98 s.", "r²SCAN+SOC single point with band energies (48 atoms, 15 k-points, with a search for the band edges over many further k-points): 21 s on 16 vCPUs (AMD EPYC).", "Together these used 38 vCPU-minutes."]}}